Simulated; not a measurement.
{"formula": "NbCoB", "space_group": "P-62m", "property": "plasma frequency and Fermi velocity", "method": {"name": "r²SCAN", "program": "The DFT code and BoltzTraP2 26.3.1", "known_error": "In our tests on 28 metals, its plasma frequencies missed the measured ones by 13% in the median and were mostly too high, most of all in the magnets Fe and FeSn, at 1.7 and 2.6 times the measured."}, "notes": ["BoltzTraP2 interpolated the bands from 240 irreducible k-points. The sums over the Fermi surface are at 300 K, without spin–orbit coupling. The plasma frequency is Drude's, unscreened. All electrons are taken to have one mean free path λ, which isn't calculated. Correlations that make electrons heavier are left out.", "These are the figures of the magnetic order that is given, and can change much with that order.", "The remaining notes are on the crystal's structure and ground state.", "r²SCAN puts the magnetic metals Cr, Fe and Co too low in energy beside many of their compounds, so one that has been made can seem unstable, most of all where that element is among its competing phases.", "r²SCAN can give a metal moments that are too large, or that the real one lacks, and can choose the wrong order."], "caution": "The crystal's structure or ground state is in some doubt; see the notes after the results.", "structure": {"cell": {"a": 5.972, "c": 3.204}, "sites": [["Nb", "3f", 0.4106, 0, 0], ["Co", "3g", 0.7566, 0, 0.5], ["B", "1a", 0, 0, 0], ["B", "2d", "1/3", "2/3", 0.5]], "relaxed_in": "r²SCAN", "starting_structure": "a guess, made by putting other elements into another crystal's structure, and relaxing or resizing it with learned potentials"}, "values": {"plasma_frequency_eV": 2.52, "rms_fermi_velocity_1e5_m_per_s": 2.84, "resistivity_times_mean_free_path_1e-16_ohm_m2": 22.8, "lowest_plasma_frequency_eV": 1.64, "highest_plasma_frequency_eV": 3.7, "resistivity_times_mean_free_path_along_best_axis_1e-16_ohm_m2": 10.6, "resistivity_times_mean_free_path_along_worst_axis_1e-16_ohm_m2": 53.3}, "ground_state": {"method": "r²SCAN", "program": "dft", "energy_above_hull_meV_per_atom": 9, "magnetic_order": "antiferromagnetic"}, "notes_on_the_results": {"notes": ["The plasma frequency is 1.64 eV in the ab plane and 3.70 along c, with a root mean square of 2.52. On their own k-mesh, these sums have 0.33 states per eV and atom at the Fermi level.", "The resistivity times λ is 53.3 × 10⁻¹⁶ Ω m² in the ab plane and 10.6 along c, with a harmonic mean of 22.8.", "The remaining notes are on the crystal's structure and ground state.", "Against the structure on which the magnetic orders were first compared, the lowest one's relaxation strains the crystal by up to 1.8%."]}, "run_times": {"this_property": ["r²SCAN single point with band energies, 5 runs (18 atoms, 648 k-points, spin-polarised): from 32 s (bands at 50 k-points) to 99 s (bands at 320 k-points) on 16 vCPUs (AMD EPYC), summing to 4.9 min.", "BoltzTraP2, band interpolation and Boltzmann transport, 3 runs (18 atoms): from 4 s (12 bands, 50 irreducible k-points) to 5 s (14 bands, 240 irreducible k-points) on 4 vCPUs (AMD EPYC), summing to 14 s.", "Together these used 79 vCPU-minutes."]}}